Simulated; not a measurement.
{"formula": "Ca6Pd5Cu", "space_group": "Immm", "property": "optical response and colour of a metal", "method": {"name": "r²SCAN", "program": "dft", "known_error": "In our tests on 21 metals, its reflectance near 633 nm missed the measured one by 4 percentage points in the median, but by 19 to 28 in copper, TiN and AuAl₂, and in an earlier test by 38 in VN."}, "notes": ["The spectrum is that of independent particles, without local fields or spin–orbit coupling. The free electrons' damping isn't calculated, but taken as 0.1 eV. The transitions between bands are smeared by 0.1 eV, and their lifetimes, which would smooth peaks and dips, are left out.", "A reflectance is a flat surface's at normal incidence, and the colour is that of its mirror reflection in daylight. They and ε are means over polarisations. The film is free-standing and has that mean ε, and the sunlight is AM1.5G. The sphere is far smaller than the wavelength, and a value for a range is a mean over photon energy.", "The lowest plasmon is taken as the first energy at which ε₁ rises through zero with an ε₂ under 2, or under 5 if that zero is sharp. The strongest peak of energy loss can lie far higher. Over 8 eV ε₁ often grazes zero, so the plasmon can be many eV wide, and another zero could have counted. Its energy hasn't been tested against measurement."], "structure": {"cell": {"a": 4.955, "b": 7.025, "c": 14.896}, "sites": [["Ca", "4g", 0, 0.2474, 0], ["Ca", "8l", 0, 0.2512, 0.3319], ["Pd", "2b", 0, 0.5, 0.5], ["Pd", "4i", 0, 0, 0.1662], ["Pd", "4j", 0.5, 0, 0.3353], ["Cu", "2c", 0.5, 0.5, 0]], "relaxed_in": "r²SCAN", "starting_structure": "a calculated one from the Alexandria database"}, "values": {"unscreened_plasma_energy_of_free_electrons_eV": 4.49, "least_unscreened_plasma_energy_over_polarisations_eV": 4.37, "polarisation_of_plasmon_and_onset": "none, as they are those of the mean ε", "lowest_plasmon_eV": 9.67, "interband_onset_eV": null, "reflectance_percent": {"450 nm": 51, "550 nm": 68, "633 nm": 76, "650 nm": 77}, "permittivity_at_633_nm": {"ε1": -12, "ε2": 7.6}, "interband_ε2": {"0.5 eV": 20, "0.75 eV": 38, "1 eV": 61, "1.25 eV": 43, "1.5 eV": 20, "2 eV": 7.0, "3 eV": 4.9, "5 eV": 3.5}, "plasmonic_quality_−ε1/ε2_at_633_nm": 1.6, "colour_CIELAB": {"L*": 86, "a*": 1, "b*": 15, "C*": 15}, "sunlight_absorbed_by_an_opaque_piece_percent": 31, "daylight_through_a_10_nm_film_percent": 48, "width_of_hyperbolic_range_eV": 0.0, "absorption_of_a_small_sphere_in_water_um2_per_um3": {"400 to 700 nm": 38, "700 to 1350 nm": 3.1}, "mean_interband_ε2_from_800_to_2500_nm": 39}, "ground_state": {"method": "r²SCAN", "program": "dft", "energy_above_hull_meV_per_atom": 48, "magnetic_order": "none"}, "notes_on_the_results": {"notes": ["The free electrons' plasma energy is 4.49 eV (4.6 along a, 4.4 along b and 4.5 along c). The mean ε₁ first rises through zero at 0.67 eV, but with an ε₂ of 36 that is too damped to count as a plasmon. The lowest zero that is sharp, or has little loss, is the plasmon at 9.67 eV.", "Up to 8 eV, the mean ε₂ of the transitions between bands has local peaks of 61 at 1.0 eV and 5.4 at 6.0 eV. It is already over 1 at 0.3 eV, the lowest energy that is looked at, so no onset is given. A clear window, in which it stays under 1 just above the plasmon, is looked for only where the plasmon lies under 5 eV.", "Between 0.5 and 5 eV, a small sphere of it in water absorbs with its most prominent peak at 3.24 eV, where its cross-section for each volume is 75 μm² per μm³ and ε is −2.2 + 4.1i. The sphere's plasmon needs ε₁ near −3.5 and a small ε₂.", "From 0.90 eV to 1.00 eV, ε₁ is negative for one polarisation and positive for another, and that is the widest of several such stretches. But to count as hyperbolic it has to be larger in size than ε₂ in both, and no such range is 0.05 eV wide. Within that stretch it comes nearest at 0.96 eV, where ε is 7.1 + 63i along a, −6.2 + 58i along b and 5.6 + 64i along c."]}, "run_times": {"this_property": ["r²SCAN single point with independent-particle optics (12 atoms, 240 k-points, 120-point k-mesh for the optics, 215 bands, k·p interpolation between the k-points): 4.9 min on 4 vCPUs (Intel Xeon)."]}}